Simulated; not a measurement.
{"formula": "Y2Ru3Si", "space_group": "R-3m", "property": "plasma frequency and Fermi velocity", "method": {"name": "r²SCAN", "program": "The DFT code and BoltzTraP2 26.3.1", "known_error": "In our tests on 28 metals, its plasma frequencies missed the measured ones by 13% in the median and were mostly too high, most of all in the magnets Fe and FeSn, at 1.7 and 2.6 times the measured."}, "notes": ["BoltzTraP2 interpolated the bands from 826 irreducible k-points. The sums over the Fermi surface are at 300 K, without spin–orbit coupling. The plasma frequency is Drude's, unscreened. All electrons are taken to have one mean free path λ, which isn't calculated. Correlations that make electrons heavier are left out.", "These are the figures of the magnetic order that is given, and can change much with that order.", "The remaining notes are on the crystal's structure and ground state.", "r²SCAN can give a metal moments that are too large, or that the real one lacks, and can choose the wrong order."], "caution": "The crystal's structure or ground state is in some doubt; see the notes after the results.", "structure": {"cell": {"a": 5.481, "c": 11.969}, "sites": [["Y", "6c", 0, 0, 0.3721], ["Ru", "9d", 0.5, 0, 0.5], ["Si", "3a", 0, 0, 0]], "relaxed_in": "r²SCAN", "starting_structure": "a calculated one from the Alexandria database"}, "values": {"plasma_frequency_eV": 2.48, "rms_fermi_velocity_1e5_m_per_s": 2.26, "resistivity_times_mean_free_path_1e-16_ohm_m2": 19.3, "lowest_plasma_frequency_eV": 2.22, "highest_plasma_frequency_eV": 2.6, "resistivity_times_mean_free_path_along_best_axis_1e-16_ohm_m2": 17.4, "resistivity_times_mean_free_path_along_worst_axis_1e-16_ohm_m2": 25.1}, "ground_state": {"method": "r²SCAN", "program": "dft", "energy_above_hull_meV_per_atom": 58, "magnetic_order": "antiferromagnetic", "kind_of_order_is_decided_in_this_method": false}, "notes_on_the_results": {"notes": ["The plasma frequency is 2.60 eV in the ab plane and 2.22 along c, with a root mean square of 2.48. On their own k-mesh, these sums have 0.80 states per eV and atom at the Fermi level.", "The resistivity times λ is 17.4 × 10⁻¹⁶ Ω m² in the ab plane and 25.1 along c, with a harmonic mean of 19.3.", "The remaining notes are on the crystal's structure and ground state.", "The magnetic order is undecided, since the lowest states are too close to rank with confidence.", "The ground state leaves out spin–orbit coupling, which is strong on Ru, and can change or remove the moments, and with them the order and any gap."]}, "run_times": {"this_property": ["r²SCAN single point with band energies, 8 runs (12 atoms, 512 k-points, spin-polarised): from 20 s (bands at 48 k-points) to 56 s (bands at 290 k-points) on 16 vCPUs (AMD EPYC), summing to 5.6 min.", "BoltzTraP2, band interpolation and Boltzmann transport, 4 runs (12 atoms, 22 bands): from 4 s (48 irreducible k-points) to 11 s (826 irreducible k-points) on 4 vCPUs (AMD EPYC), summing to 26 s.", "Together these used 92 vCPU-minutes."]}}